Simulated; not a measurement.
{"film": "ScSi", "face": "ScSi(010)", "precursor": "ScBr3", "co_reactants": ["Si3H8"], "about": "A calculated cycle of thermal atomic layer deposition (ALD), in growth on one face of the film itself, so it says nothing of nucleation on another material. Its values are calculated, and use a measurement only where they say so. The precursor and the process may never have been tried, and volatility wasn't calculated. * marks an adsorbed species, (g) a gas and (s) a solid. Formulas show which atoms are joined, and no multiple bonds.", "caveat": "In rev-vdW-DF2's tests of this slab with Cl, CO and an adatom, a finer k-mesh than the energies' moved an energy of adsorption by up to 0.01 eV (0.6%), a wider cell (where the site was the same) by 0.007 eV (0.3%), and more held layers by 0.02 eV (1.1%), where the percentages are of those energies' mean size. Its low work function can bring the program's warning of density in the vacuum, but 7.5 Å more vacuum moved the energies of HN(CH₃)₂, CH₃ and Br by at most 0.001 eV (0.1% of their binding).", "series": ["Thermal ALD on ScSi(010) with Si3H8, in which the metal's precursor changes", "Thermal ALD on ScSi(010) from ScBr3, in which the co-reactant changes", "Thermal ALD from ScBr3 and Si3H8, in which the film or its face changes"], "conditions": "ScBr3 at 10 Pa for 2 s, then Si3H8 at 100 Pa for 10 s, each followed by 5 s in vacuum. Single ScBr3 units are in equilibrium with larger molecules, which are taken to land as such units with no barrier.", "method": {"slab": "The slab was cut from the crystal at rev-vdW-DF2's lattice (a = 3.975, b = 9.870, c = 3.658 Å), and is 7.6 Å thick, with its lowest 50% of atoms held and Sc and Si outermost. In rev-vdW-DF2 it had the lowest surface energy of 26 endings of 9 low-index faces that aren't polar, each in its smallest cell, at chemical potentials midway between those of the film's equilibria with its two neighbouring solids.", "dft": "Plane-wave PAW DFT in our DFT code. Each adsorbed fragment and each step was calculated alone on a slab about 11 to 14 Å wide. Learned potentials proposed poses and paths, and rev-vdW-DF2 gave the structures and the adsorbates' harmonic vibrations. r²SCAN+rVV10, optB88-vdW and RPBE are single points on those. optB88-vdW is close kin to rev-vdW-DF2, so their agreement shows little. RPBE has no dispersion, and can leave a molecule unbound on those structures, which acts as a false barrier to its landing, so its kinetics means little for bulky precursors.", "network": "The steps were listed by rule: the loss of each ligand, the scissions of small fragments, chosen transfers of H and of ligands, and the ways to volatile products. A step outside that list may be faster. A metal complex or silane that any of our cycles doses is taken only in the pose in which it lands, even where a step makes it on the face. Some have a form that is lower by 0.2 to about 2 eV, so such a step can be far too slow.", "rates": "Harmonic transition-state theory, on the adsorbates' own modes less a saddle's lowest, with those under 50 cm⁻¹ raised to that, and ideal gases with their full entropy. There's no tunnelling, and equivalent paths count once. Diffusion and a molecule's landing in its adsorbed state are assumed to have no barrier. An atom joins or leaves a solid, with no barrier, as a bare adatom. On a flat face a lone one usually lies well above the solid, so the last ligand may leave more easily at a real step or island. A metal atom can also do so with one of the face's O, as at a kink, and in a further run with one halogen. Either can give etching, which may or may not be real. Where DFT's layers of a compound film's own elements, or of Al or Zn, gather into islands, atoms also pass straight between those and the solids, which can speed etching as well as growth, though a step's values are a lone adatom's. Other atoms first have to leave theirs.", "simulation": "Our own mean-field rate equations, with 15 sites a nm² and nothing fitted to measurements, ran from the clean face for up to 100 cycles. Residues can go on building up for thousands, so even a growth that isn't marked as still changing may later fall, or stop. By-products never return, one with a metal, Si or B but no C or H leaves no faster than its vapour pressure in that functional allows (where it isn't also a reactant, and the calculated solids and 100 Pa of O2 can make it up; RPBE's is often many powers of ten above the others', and can give false etching), and the face keeps its structure. In a cycle, residues stay on top and block the face, and a solid that their chemical potentials favour is only noted. The precursor was also run by itself, on the steps that all its cycles on this face share, and once more with its metal's carbides, nitrides, oxides and phosphides free to grow and one atomic layer of the film within reach. Any carbon of its own can also become graphite, with no barrier, in a third such run, and in no other. In those three its own O, and its N except on a nitride, are crowded as its other fragments are. No other solid has a surface of its own, so the model can miss the growth of an oxide that ends a real window. The cycles ended sooner only where they repeated exactly, or were very slow to integrate. Any others are marked as still changing if their deposit varied by over 5% plus 0.005 atoms a nm² in the last 30, unless they swing. A swing's mean can depend on the time steps. The metal and each calculated compound of the film's two elements can grow, with no barrier to nucleation or to mixing, though a bare metal atom reaches a compound only through its pure solid, and one atomic layer of the earlier film can react in each cycle, or in the whole of a reactant's run by itself. Many windows rest on that depth. Si or B that nothing takes up stays adsorbed, so its dose limits itself by assumption. Bare foreign adatoms that are under 1e-20 a site name no solid, unless the face also holds islands of them, or bare carbon chains.", "crowding": "A fragment's binding weakens as in DFT's layers of it, or of one with the same two or more atoms other than H, and steeply beyond the densest, which a small cell can make too sharp for a large ligand. Any other, and NH3, is raised by the layer's spreading pressure times its van der Waals footprint, and if it's volatile by at most its binding. Any attraction in DFT's layers is left out, unless single atoms gather into islands. A gas with a calculated vapour pressure counts as volatile above 1e-4 Pa, a sharp switch that can itself start or stop the growth. Only this cycle's own layers lend their curves, so another cycle on this face may crowd the same fragment differently. A molecule that may lie on top of the layer takes almost no room, so one that evaporates slowly can pile up past a layer. A metal complex's saddle is raised as its reactants are, and any other by the mean of its two sides. There are no hydrogen bonds between unlike species, so NH3 and H2O are hindered too much. In 5678 of our rev-vdW-DF2 calculations of a fragment or a saddle in a layer of another, made after this rule was chosen, the mean rise was 0.52 eV, and 0.80 eV by this rule, whose mean error was 0.50 eV (77% of the rises' mean size). 40% of those layers were of O, CO, Cl or F, and 75% on pure metals. A full layer can jam, since a step's products need their whole size in it, which can give a false lack of growth. Growth can be very sensitive to those sizes: making one residue 7% smaller cut one cycle's a hundredfold, and giving fragments that differ only in H their own sizes, in place of one, moved some onsets by over 200 K, in several functionals alike. The model also assumes that H crowds only H, that bare metal atoms crowd only each other, that a co-reactant's own O, N, halogen, Si, B, Al or Zn species crowd only each other (but for O beside a halide or oxide precursor), and that all the rest crowd each other. In DFT's layers those groups do crowd each other. The assumption stands in for a real layer's defects and for reactions on top of it, so the groups' amounts can add up to more than a real face holds. One further run has a single group."}, "checks_against_measurements": ["This model missed our pass mark against published processes (70% of each outcome right, and temperatures within 50 K, better than guessing their median and 75% in order). So did an earlier version, whose cases guided its changes. It ran at its own doses, on flat faces, and is fitted to no case, but wasn't built blind to any. Growth counted, self-limited or not, at any temperature that the paper tried, unless one foreign solid stayed favoured. The figures are rev-vdW-DF2's. Its new cases are too few for a pass. Of 6 processes that grew the metal, it grew it in 3, but all of those are just old cases with one more dose. In 6 that grew an oxide or a nitride, it grew no metal, but nothing else either. For 7 precursors, its temperatures of decomposition were a mean 219 K from the published ones (42% of the absolute temperature; +162 K with its sign), or 120 K (23%; +40 K) if their carbon can become graphite, against 85 K for guessing their median. Many of the published ones are only upper bounds, and one is disputed. On the old cases, which are no test of the changes, it grew the metal in 19 of the 24 that did (RPBE in 4, and rev-vdW-DF2 in 2 if every adsorbate crowds every other), and wrongly in 3 of the 11 that didn't. It was off by 78 K (16%; +58 K) in 18 lowest reported temperatures of growth, against 47 K for guessing, and by 267 K (50%; +255 K) in 8 of decomposition, or 126 K (24%; +37 K) with graphite, against 86 K. Temperatures outside 50 to 650 °C count as those ends, and without graphite 9 of the 15 precursors didn't decompose below 650 °C. Most of the processes that grew the metal burn the ligands of Ru, Rh or Ir, and none confirms the model's growth from a chloride, or of a silicide or an aluminide.", "The model also missed our pass mark on published processes for Co, Cu, Ni, Pt, W and four nitrides, with no silicide or aluminide among them. They were listed beforehand, but the model was then changed after runs on closely related cycles, and a few weren't calculated. In rev-vdW-DF2 it grew the metal in 13 of 15 that did (7 if every adsorbate crowds every other, and 4 in RPBE), though two of those were only a Cu precursor's own decomposition. The count stayed at 13 until more of nitrogen's steps were added, which made it 14, but that came after these results had been seen, so the gain is no test. It grew the metal in just 2 of 12 more that had been set aside as poorer tests. It grew a conducting nitride in 2 of 10 that did, and only from 450 °C. Of 28 that gave an oxide, another nitride or nothing, it wrongly grew the conductor in 11 (4 with that crowding), and nothing in 14. With O₂ or O₃ as the only co-reactant, all 12 processes of Co, Cu, Ni and W really gave oxides, but it gave the metal in 7. It was off by a mean 122 K (23% of the absolute temperature; +89 K with its sign) in 11 lowest reported temperatures of growth, most of all on the nitrides, against 79 K for guessing their median. In 11 temperatures of decomposition, many only bounds and none on Cu or Ni, it was off by 264 K (51%; +264 K), or 135 K (26%; +84 K) with graphite, against 66 K. Those figures count as 650 °C the 2 that didn't grow below that, and the 7 that didn't decompose (1 with graphite).", "Against the tabulated enthalpies of 26 whole reactions of 12 precursors (halides, carbonyls and RuO₄), for each molecule of precursor, the mean absolute error was 1.57 eV (47% of the mean size) in rev-vdW-DF2, 1.59 (47%) in r²SCAN+rVV10, 1.94 (57%) in optB88-vdW and 1.76 (52%) in RPBE. Every one was too far uphill in every method, so the methods' spread doesn't show this error. VASP repeated three of them in all but RPBE, and was a further 0.05 to 0.36 eV uphill (2% to 13% of the error). In rev-vdW-DF2, 93 differences between them of over 0.3 eV (5.1 on average) were 15% off, and 95% had the right sign. So rev-vdW-DF2 missed our pass mark (0.5 eV and 15%). For 3 that burn two precursors' ligands, the mean absolute error was 5.53 eV (8.9% of the mean size) in rev-vdW-DF2, 4.46 (7.1%) in r²SCAN+rVV10, 5.67 (9.1%) in optB88-vdW and 4.88 (7.8%) in RPBE. So rev-vdW-DF2 missed our pass mark (the same).", "Against 15 barriers of small molecules on Ru, Rh, Ir and NiAl, derived from measurements (three are those of functionals that match molecular beams, one of them RPBE), the mean absolute error was 0.41 eV (46% of the mean size) in rev-vdW-DF2, 0.50 (55%) in r²SCAN+rVV10, 0.35 (39%) in optB88-vdW and 0.16 (18%) in RPBE. On average rev-vdW-DF2 put the 7 from the gas 0.56 eV (77%) too low, the 5 splittings on the surface 0.29 eV (31%) too low and the 3 recombinations 0.28 eV (22%) too high. In rev-vdW-DF2, 29 differences between them of over 0.2 eV (0.87 on average) were 58% off, and 86% had the right sign. So rev-vdW-DF2 missed our pass mark (0.2 eV and 25%, with differences under 50% off and 85% right in sign). RPBE met it. Trends between faces are barely tested. No measured case had a halogen, a precursor or a large ligand, or was on Mo or a silicide.", "Against 9 binding energies of H, O and small molecules on Ru, Rh and Ir, derived from measurements, the mean absolute error was 0.33 eV (29% of the mean size) in rev-vdW-DF2, 0.49 (43%) in r²SCAN+rVV10, 0.33 (29%) in optB88-vdW and 0.29 (25%) in RPBE. In rev-vdW-DF2, all of them were too strong. RPBE's error is mostly that of NH₃ and two alkanes, which it binds too weakly or not at all. In rev-vdW-DF2, 7 differences between them of over 0.2 eV (0.61 on average) were 25% off, and 100% had the right sign. So rev-vdW-DF2 missed our pass mark (0.2 eV and 25%, with differences under 50% off and 85% right in sign). Trends between faces are barely tested. No measured case had a halogen, a precursor or a large ligand, or was on Mo or a compound."], "this_network": {"fragments": 30, "steps": {"with a saddle": 23, "with no saddle on their lowest proposed path": 7, "with an estimated top": 4, "dropped, since a fragment of theirs falls apart by itself": 8}, "layers": 6}, "how_steps_are_given": "Each functional's list is the reaction energy and the barrier (electronic, in eV), and log10 of the rate constant per second at 200, 300 and 400 °C. All are for the bare face, and count from reactants that lie apart, so crowding changes them. A rate is the constant times each reactant's coverage, and a landing's is for one site at its dose's pressure. The bonds and the prefactor are rev-vdW-DF2's, and the prefactor goes with the electronic barrier at 300 °C. The lists of fastest steps rank only scissions, chosen transfers and desorption, and not additions or most other reverse steps, which may be faster.", "cycle": {"simulation": "rev-vdW-DF2's at 550 °C", "outcome": "self-limited growth", "its last cycle's balance for each Sc atom, to two figures, without traces but with side reactions, which an endless supply of gas can make huge": "0.17 [ScBr3]2(g) + 0.65 ScBr3(g) + 0.83 Si3H8(g) → ScSi(s) + 1.5 SiBr2(g) + 3.3 H2(g)", "route": "One closed route along that cycle's net flows, for one unit of ScSi. Others run beside it, so its net reaction needn't be the balance.", "net": {"reaction": "ScBr3(g) + 5/6 Si3H8(g) → ScSi(s) + 3/2 SiBr2(g) + 10/3 H2(g)", "electronic energy, and free energy at 200, 300 and 400 °C with each gas at 1 bar, in eV": {"rev-vdW-DF2": [1.97, 0.33, 0.03, -0.28], "r²SCAN+rVV10": [2.6, 0.95, 0.65, 0.35], "optB88-vdW": [2.19, 0.54, 0.24, -0.07], "RPBE": [2.47, 0.83, 0.53, 0.22]}, "agreement": "The functionals agree on the sign at 300 °C, where they differ by up to 0.62 eV, or 171% of its mean size.", "by_other_methods": {"about": "Enthalpy at 298 K, partly from measurement. The gases and the solid's free atoms are in each method, in Gaussians, with rev-vdW-DF2's vibrations. The atoms condense by their elements' measured enthalpies of sublimation (CRC Handbook, 2000), and a compound forms from its elements in rev-vdW-DF2. It has no spin–orbit coupling, whose lowering of a heavy atom would put deposition further downhill. No rate or simulation uses it. Against the tabulated enthalpies of 12 reductions of gaseous halides and oxides by H₂, the mean absolute error was 0.46 eV (20% of the mean size) in ωB97M-V, 0.55 (23%) in ωB97M(2) and 0.35 (15%) in CCSD(T). So ωB97M-V missed our pass mark (0.5 eV and 15%). On the 26 reactions by which the slabs' methods were checked, the mean absolute error was 0.72 eV (21% of the mean size) in ωB97M-V, 0.85 (25%) in ωB97M(2) and 0.32 (9.4%) in CCSD(T). On the 3 that burn ligands, the mean absolute error was 1.68 eV (2.7% of the mean size) in ωB97M-V, 1.68 (2.7%) in ωB97M(2) and 0.32 (2.1%) in CCSD(T) (on the 1 that gave a value). No scored case had Rh or Ir.", "enthalpy_at_25_°C_eV": {"CCSD(T)": 2.12, "ωB97M-V": 1.79, "ωB97M(2)": 1.98}}}, "doses": [{"dose": "ScBr3", "sum": "ScBr3(g) + 3 Br* + 3/2 Si* → ScBr3* + 3/2 SiBr2(g)", "steps": [{"step": "ScBr3(g) → ScBr3*", "rev-vdW-DF2": [-4.05, 0.0, 0.2, 1.9, 3.0], "r²SCAN+rVV10": [-4.27, 0.0, -0.5, 1.3, 2.5], "optB88-vdW": [-4.17, 0.0, -0.1, 1.6, 2.8], "RPBE": [-2.83, 0.0, 2.6, 3.5, 3.6]}, {"step": "Br* + Si* → SiBr*, with no saddle by assumption", "times": "3/2", "note": "Many starts of SiBr* fell apart as they relaxed on the learned potential PET-MAD, so the simulation lets it split and rejoin with no saddle, beside any path that has one. DFT didn't test that.", "reaction_energy_eV": {"rev-vdW-DF2": 1.07, "r²SCAN+rVV10": 1.29, "optB88-vdW": 1.1, "RPBE": 1.26}}, {"step": "SiBr* + Br* → SiBr2*", "times": "3/2", "note": "Its lowest proposed path had no saddle. Any further barrier is the height of a pose on that path over the lowest one.", "rev-vdW-DF2": [1.28, 1.28, -0.6, 1.9, 3.7], "r²SCAN+rVV10": [1.47, 1.47, -2.6, 0.3, 2.2], "optB88-vdW": [1.33, 1.33, -1.1, 1.5, 3.3], "RPBE": [1.34, 1.34, -1.2, 1.4, 3.2], "log10_prefactor": 13.2}, {"step": "SiBr2* → SiBr2(g)", "times": "3/2", "rev-vdW-DF2": [3.42, 3.42, -19.0, -12.8, -8.5], "r²SCAN+rVV10": [3.65, 3.65, -21.4, -14.8, -10.2], "optB88-vdW": [3.47, 3.47, -19.6, -13.3, -8.9], "RPBE": [2.56, 2.56, -9.8, -5.3, -2.1], "log10_prefactor": 17.2}]}, {"dose": "Si3H8", "sum": "ScBr3* + 5/6 Si3H8(g) → ScSi(s) + 10/3 H2(g) + 3 Br* + 3/2 Si*", "steps": [{"step": "Si3H8(g) → Si3H8*", "times": "5/6", "rev-vdW-DF2": [-2.28, 0.0, 4.9, 4.9, 4.8], "r²SCAN+rVV10": [-2.36, 0.0, 4.9, 4.9, 4.8], "optB88-vdW": [-2.22, 0.0, 4.9, 4.9, 4.8], "RPBE": [-0.95, 0.0, 4.9, 4.9, 4.8]}, {"step": "Si3H8* → SiH3SiH2* + SiH3*, with no saddle by assumption", "times": "5/6", "note": "Many starts of Si3H8* fell apart as they relaxed on the learned potential PET-MAD, so the simulation lets it split and rejoin with no saddle, beside any path that has one. DFT didn't test that.", "reaction_energy_eV": {"rev-vdW-DF2": -0.55, "r²SCAN+rVV10": -0.57, "optB88-vdW": -0.7, "RPBE": -0.82}}, {"step": "ScBr3* → ScBr2* + Br*", "rev-vdW-DF2": [0.56, 0.7, 5.4, 6.7, 7.6], "r²SCAN+rVV10": [0.43, 0.64, 6.0, 7.2, 8.0], "optB88-vdW": [0.53, 0.66, 5.8, 7.0, 7.9], "RPBE": [0.36, 0.61, 6.4, 7.5, 8.3], "bonds_at_the_saddle": "Sc–Br 3.67 Å", "log10_prefactor": 12.8}, {"step": "ScBr2* → ScBr* + Br*", "rev-vdW-DF2": [0.72, 1.13, 0.5, 2.6, 4.1], "r²SCAN+rVV10": [0.77, 1.23, -0.5, 1.7, 3.4], "optB88-vdW": [0.72, 1.13, 0.5, 2.6, 4.1], "RPBE": [0.68, 1.15, 0.3, 2.4, 4.0], "bonds_at_the_saddle": "Sc–Br 4.26 Å", "log10_prefactor": 12.6}, {"step": "SiH3SiH2* → SiH2* + SiH3*", "times": "5/6", "rev-vdW-DF2": [-0.04, 0.67, 6.1, 7.1, 7.9], "r²SCAN+rVV10": [-0.05, 0.7, 5.7, 6.9, 7.7], "optB88-vdW": [0.02, 0.8, 4.6, 6.0, 6.9], "RPBE": [-0.07, 0.84, 4.2, 5.6, 6.6], "bonds_at_the_saddle": "Si–Si 2.65 Å", "log10_prefactor": 13.0}, {"step": "ScBr* → Sc* + Br*", "rev-vdW-DF2": [0.48, 0.59, 6.4, 7.4, 8.2], "r²SCAN+rVV10": [0.64, 0.69, 5.2, 6.5, 7.4], "optB88-vdW": [0.48, 0.58, 6.4, 7.5, 8.2], "RPBE": [0.49, 0.61, 6.1, 7.2, 8.0], "bonds_at_the_saddle": "Sc–Br 3.69 Å", "log10_prefactor": 12.6}, {"step": "SiH3* → SiH2* + H*", "times": "5/3", "rev-vdW-DF2": [-0.17, 0.23, 10.7, 10.9, 11.1], "r²SCAN+rVV10": [-0.18, 0.24, 10.5, 10.8, 11.0], "optB88-vdW": [-0.1, 0.31, 9.8, 10.2, 10.5], "RPBE": [-0.03, 0.41, 8.7, 9.3, 9.7], "bonds_at_the_saddle": "Si–H 1.97 Å", "log10_prefactor": 12.9}, {"step": "SiH2* → SiH* + H*", "times": "5/2", "rev-vdW-DF2": [-0.46, 0.2, 11.2, 11.6, 11.8], "r²SCAN+rVV10": [-0.52, 0.22, 11.0, 11.4, 11.7], "optB88-vdW": [-0.5, 0.22, 11.1, 11.5, 11.7], "RPBE": [-0.5, 0.22, 11.0, 11.4, 11.7], "bonds_at_the_saddle": "Si–H 2.05 Å", "log10_prefactor": 13.3}, {"step": "SiH* → Si* + H*", "times": "5/2", "rev-vdW-DF2": [-0.17, 0.4, 9.0, 9.7, 10.2], "r²SCAN+rVV10": [-0.24, 0.42, 8.8, 9.5, 10.1], "optB88-vdW": [-0.21, 0.41, 8.9, 9.6, 10.1], "RPBE": [-0.25, 0.41, 8.9, 9.6, 10.2], "bonds_at_the_saddle": "Si–H 2.40 Å", "log10_prefactor": 13.2}, {"step": "2 H* → H2*", "times": "10/3", "rev-vdW-DF2": [0.55, 1.13, 2.1, 4.2, 5.7], "r²SCAN+rVV10": [0.62, 1.21, 1.3, 3.5, 5.1], "optB88-vdW": [0.6, 1.19, 1.5, 3.7, 5.2], "RPBE": [0.55, 1.19, 1.5, 3.7, 5.2], "bonds_at_the_saddle": "H–H 1.36 Å", "log10_prefactor": 14.1}, {"step": "H2* → H2(g)", "times": "10/3", "rev-vdW-DF2": [0.22, 0.22, 11.9, 12.1, 12.3], "r²SCAN+rVV10": [0.24, 0.24, 11.7, 11.9, 12.1], "optB88-vdW": [0.22, 0.22, 11.8, 12.1, 12.2], "RPBE": [0.05, 0.05, 13.0, 13.1, 13.1], "log10_prefactor": 14.0}, {"step": "Sc* → Sc(s)", "reaction_energy_eV": {"rev-vdW-DF2": -1.38, "r²SCAN+rVV10": -1.45, "optB88-vdW": -1.35, "RPBE": -1.39}}, {"step": "Sc(s) + Si* → ScSi(s)", "reaction_energy_eV": {"rev-vdW-DF2": -1.31, "r²SCAN+rVV10": -1.31, "optB88-vdW": -1.24, "RPBE": -1.1}}]}]}, "competing_reactions": {"fastest_steps_of_each_reactant_and_ligand": {"ScBr3*": [{"step": "ScBr3* → ScBr2* + Br*", "values": "as above"}, {"step": "ScBr3* + Si* → ScBr2* + SiBr*", "rev-vdW-DF2": [1.63, 1.71, -5.4, -2.2, 0.0], "r²SCAN+rVV10": [1.72, 1.89, -7.3, -3.8, -1.3], "optB88-vdW": [1.63, 1.71, -5.4, -2.2, 0.1], "RPBE": [1.62, 1.84, -6.8, -3.3, -0.9], "bonds_at_the_saddle": "Sc–Br 3.93 Å, Br–Si 2.83 Å", "log10_prefactor": 12.9}, {"step": "ScBr3* + SiH3* → ScBr2* + SiH3Br*", "note": "Its lowest proposed path only rose, with no saddle, so the barrier is a lower bound for that path.", "rev-vdW-DF2": [1.76, 2.0, -9.4, -5.7, -3.1], "r²SCAN+rVV10": [1.75, 2.05, -9.9, -6.1, -3.4], "optB88-vdW": [1.82, 2.04, -9.8, -6.0, -3.4], "RPBE": [1.76, 2.14, -10.8, -6.8, -4.1], "log10_prefactor": 11.9}, {"step": "ScBr3* → ScBr3(g)", "rev-vdW-DF2": [4.05, 4.05, -24.6, -17.3, -12.2], "r²SCAN+rVV10": [4.27, 4.27, -27.0, -19.2, -13.8], "optB88-vdW": [4.17, 4.17, -25.9, -18.4, -13.1], "RPBE": [2.83, 2.83, -11.7, -6.6, -3.1], "log10_prefactor": 18.3}], "Si3H8*": [{"step": "Si3H8* → SiH3SiH2* + SiH3*, with no saddle by assumption", "values": "as above"}, {"step": "Si3H8* → SiH3SiH2SiH2* + H*", "rev-vdW-DF2": [-0.3, 0.09, 12.8, 12.9, 13.0], "r²SCAN+rVV10": [-0.28, 0.13, 12.3, 12.5, 12.7], "optB88-vdW": [-0.34, 0.09, 12.8, 12.9, 13.0], "RPBE": [-0.34, 0.09, 12.8, 12.9, 13.0], "bonds_at_the_saddle": "Si–H 2.19 Å", "log10_prefactor": 13.7}, {"step": "Si3H8* → SiH3SiH2* + SiH3*", "rev-vdW-DF2": [-0.55, 0.1, 12.3, 12.6, 12.7], "r²SCAN+rVV10": [-0.57, 0.16, 11.7, 12.1, 12.3], "optB88-vdW": [-0.7, 0.05, 12.8, 13.0, 13.1], "RPBE": [-0.82, 0.07, 12.6, 12.8, 12.9], "bonds_at_the_saddle": "Si–Si 3.32 Å", "log10_prefactor": 13.5}, {"step": "Si3H8* → Si3H8(g)", "rev-vdW-DF2": [2.28, 2.28, -4.9, -0.6, 2.4], "r²SCAN+rVV10": [2.36, 2.36, -5.8, -1.3, 1.8], "optB88-vdW": [2.22, 2.22, -4.3, -0.1, 2.8], "RPBE": [0.95, 0.95, 9.3, 11.1, 12.4], "log10_prefactor": 19.4}]}, "the_precursor_alone": {"about": "One dose and purge of the precursor on the clean face at 400 °C, in rev-vdW-DF2's simulation.", "gases_given_off_less_taken_up_per_nm2": {"[ScBr3]2(g)": -1.1, "ScBr3(g)": -0.3}, "left_on_each_nm2": {"ScBr3*": 2.6}, "one_of_its_routes": "[ScBr3]2(g) → 2 ScBr3*", "steps": [{"step": "[ScBr3]2(g) → 2 ScBr3*", "rev-vdW-DF2": [-6.17, 0.0, 3.5, 3.5, 3.3], "r²SCAN+rVV10": [-6.48, 0.0, 3.5, 3.5, 3.4], "optB88-vdW": [-6.36, 0.0, 3.5, 3.5, 3.4], "RPBE": [-4.2, 0.0, 3.5, 2.8, 1.2]}]}, "by_thermodynamics": {"about": "Each reactant's most favourable overall reaction by itself or with the film, whatever its rate, among the calculated solids and this network's gases, by rev-vdW-DF2's free energy at 300 °C.", "ScBr3": {"reaction": "[ScBr3]2(g) → 2 ScBr3(s)", "electronic energy, and free energy at 200, 300 and 400 °C with each gas at 1 bar, in eV": {"rev-vdW-DF2": [-2.66, -1.45, -1.22, -0.98], "r²SCAN+rVV10": [-3.05, -1.84, -1.6, -1.37], "optB88-vdW": [-3.05, -1.84, -1.6, -1.37], "RPBE": [-0.47, 0.73, 0.97, 1.2]}, "agreement": "The functionals disagree on the sign at 300 °C, where they differ by up to 2.57 eV, or 191% of its mean size."}, "Si3H8": {"reaction": "Si3H8(g) → 3 Si(s) + 4 H2(g)", "electronic energy, and free energy at 200, 300 and 400 °C with each gas at 1 bar, in eV": {"rev-vdW-DF2": [-0.87, -2.29, -2.55, -2.82], "r²SCAN+rVV10": [-0.72, -2.15, -2.41, -2.68], "optB88-vdW": [-0.78, -2.2, -2.47, -2.74], "RPBE": [-0.21, -1.63, -1.89, -2.16]}, "agreement": "The functionals agree on the sign at 300 °C, where they differ by up to 0.66 eV, or 28% of its mean size."}}, "decomposition_in_the_gas": {"method": "Single points in Gaussian bases in our DFT code, on PBE0-D3(BJ) structures, for the single steps that a search with the learned potential OrbMol-v2 found likeliest. Saddles have transition-state theory's rates, and bonds that break without one a ceiling, from rejoining at every collision. The rates are for 10 Pa of the vapour in 100 Pa of N2, and are forward ones alone, so less is lost where the products rejoin. Surfaces, chains and routes of several steps aren't counted, and can be far faster. Against 5 measured rates of silanes' and aluminium alkyls' eliminations at high pressure, the rates were off by a mean factor of 18.1 in ωB97M-V, 19.8 in PBE0-D3(BJ) and 86.0 in r²SCAN-D4. As free-energy barriers, in ωB97M-V, 8 differences between them of over 0.2 eV (0.68 on average) were 29% off, and 100% had the right sign. So ωB97M-V missed our pass mark (tenfold, with differences under 50% off and 85% right in sign). No transition metal's rate was checked, nor the slowing at low pressure. These rates aren't in the simulation.", "ScBr3": {"fastest_at_400_°C": "ScBr3 → ScBr2 + Br", "doubts": ["Some of these results are doubtful; see the notes after them."], "log10 of the calculated channels' forward rate per second at 200, 300 and 400 °C": {"ωB97M-V": [-34.6, -25.2, -18.7], "PBE0-D3(BJ)": [-36.3, -26.6, -19.9], "r²SCAN-D4": [-37.4, -27.5, -20.7], "ωB97M(2)": [-37.2, -27.4, -20.6], "CCSD(T)": [-40.9, -30.4, -23.1]}, "notes_on_the_results": {"doubts": ["These are the rates of the route through single ScBr3 alone, and neither the vapour's rate nor a ceiling on it: at 300 °C it's mostly oligomers, which may decompose far faster by themselves.", "The splitting of Sc2Br6 isn't counted as decomposition. In ωB97M-V, under 0.1% of the formula units in 10 Pa are single ScBr3 at 100 °C, and 17.3% at 400 °C. The total lacks their reactions with each other, and the oligomers' own channels."]}}, "Si3H8": {"fastest_at_400_°C": "Si3H8 → SiH3SiH + SiH4", "log10 of a ceiling on the calculated channels' forward rate per second at 200, 300 and 400 °C": {"ωB97M-V": [-6.4, -2.3, 0.6], "PBE0-D3(BJ)": [-8.8, -4.2, -1.2], "r²SCAN-D4": [-8.9, -4.2, -1.1], "ωB97M(2)": [-6.9, -2.7, 0.2], "CCSD(T)": [-7.0, -2.7, 0.2]}}}}, "simulated_growth": {"about": "Simulated every 25 °C. Growth is the metal's atoms a nm² in the last cycle, and counts from 0.15. It's unlimited, as in chemical vapour deposition, if it's over 30 or if a dose of the precursor by itself still deposits over a quarter as much after 200 to 1,900 s of it, on the shared steps, which lack any traps or routes that this cycle's add. That deposit may then still be changing, by tenfold or more. What one reactant deposits otherwise is named at about that share, and etching is a net loss of the metal. Such rates assume an endless supply of gas. Self-limited growth needn't be saturated, since the cycle may clear the residues that stop a reactant by itself. A window is where growth is self-limited, the metal's share of the deposit is within 9 at.% of the film's, the precursor doesn't go on depositing with its residues, and no foreign solid is named. One is named only if it's favoured at the end of every dose (in unlimited growth, of the precursor's), among the elements and the incomplete set of compounds, nearly all binary, that were calculated. The face also has to hold over one atom a nm² of each of its foreign elements, even if only in whole ligands, so a solid may be favoured within a window too. Of several, the one that gains most for each of its atoms is named, though another may be more stable. All four functionals put every checked deposition from a halide, a carbonyl or RuO4 too far uphill, by about half of its enthalpy's mean size, so a lack of growth, or etching, may be false even where they agree.", "doubt": "In rev-vdW-DF2 ScBr3's dose is over 10,000 times its vapour pressure at 50 to 325 °C, so it would probably just condense there. The model doesn't let it, so any growth there may be false.", "rev-vdW-DF2": {"°C": [100, 150, 200, 250, 300, 350, 400], "Sc in a cycle": [0, 0, 0, 0, 0, 0, 0], "Si in a cycle": [0, 0, 0, 0, 0, 0, 0], "Sc from the precursor alone": [0, 0, 0, 0, 0, 0, 0], "at_400_°C_where_the_cycles_give_no_growth": {"left_on_each_nm2": {"Si*": 17, "ScBr3*": 2.5, "Br*": 0.24}, "most_limiting_step": "ScBr* → Sc* + Br*, in the dose and purge of Si3H8. Its barrier on the bare face is 0.59 eV. Made ten times faster both ways, it raises the growth a few cycles later from 0.00026 to 0.0017, the most of 17 tried that pile up no residue. Over the last 20 of 200 more cycles the mean growth is 0.0004 with that haste, and 0.00016 without. It makes a bare adatom, which real growth may not need."}}, "r²SCAN+rVV10": {"°C": [100, 150, 200, 250, 300, 350, 400], "Sc in a cycle": [0, 0, 0, 0, 0, 0, 0], "Si in a cycle": [0, 0, 0, 0, 0, 0, 0], "Sc from the precursor alone": [0, 0, 0, 0, 0, 0, 0], "at_400_°C_where_the_cycles_give_no_growth": {"left_on_each_nm2": {"Si*": 15, "ScBr3*": 2.6, "Br*": 0.061}, "most_limiting_step": "ScBr* → Sc* + Br*, in the dose and purge of Si3H8. Its barrier on the bare face is 0.69 eV. Made ten times faster both ways, it raises the growth a few cycles later from 6.1e-05 to 0.00043, the most of 18 tried that pile up no residue. Over the last 20 of 200 more cycles the mean growth is 8.3e-05 with that haste, and 3.1e-05 without. It makes a bare adatom, which real growth may not need."}}, "optB88-vdW": {"°C": [100, 150, 200, 250, 300, 350, 400], "Sc in a cycle": [0, 0, 0, 0, 0, 0, 0], "Si in a cycle": [0, 0, 0, 0, 0, 0, 0], "Sc from the precursor alone": [0, 0, 0, 0, 0, 0, 0], "at_400_°C_where_the_cycles_give_no_growth": {"left_on_each_nm2": {"Si*": 16, "ScBr3*": 2.5, "Br*": 0.18}, "most_limiting_step": "ScBr* → Sc* + Br*, in the dose and purge of Si3H8. Its barrier on the bare face is 0.58 eV. Made ten times faster both ways, it raises the growth a few cycles later from 0.00019 to 0.0014, the most of 18 tried that pile up no residue. Over the last 20 of 200 more cycles the mean growth is 0.00031 with that haste, and 0.00011 without. It makes a bare adatom, which real growth may not need."}}, "RPBE": {"°C": [100, 150, 200, 250, 300, 350, 400], "Sc in a cycle": [0, 0, 0, 0, 0, 0, 0], "Si in a cycle": [0, 0, 0, 0, 0, 0, 0], "Sc from the precursor alone": [0, 0, 0, 0, 0.012, 0.026, 0.015], "at_400_°C_where_the_cycles_give_no_growth": {"left_on_each_nm2": {"Si*": 14, "Br*": 3.4}, "most_limiting_step": "SiBr2* → SiBr2(g), in the dose and purge of ScBr3. Its barrier on the bare face is 2.56 eV. Made ten times faster both ways, it raises the growth a few cycles later from 0.0012 to 0.0066, the most of 16 tried that pile up no residue. Over the last 20 of 200 more cycles the mean growth is 0.0073 with that haste, and 0.0012 without."}}, "rev-vdW-DF2, if every adsorbate crowds every other": {"50 to 650 °C": "no growth of ScSi"}, "rev-vdW-DF2, if a metal atom can join or leave the film with one halogen, as at a kink": {"50 to 450 °C": "no growth of ScSi", "475 to 650 °C": "self-limited growth"}}, "one_simulated_cycle": {"about": "Cycle 10 of rev-vdW-DF2's simulation at 550 °C, on each nm². Only the largest amounts are given.", "doses": [{"dose": "ScBr3", "gases_given_off_less_taken_up": {"SiBr2(g)": 0.4, "ScBr3(g)": -0.39, "[ScBr3]2(g)": -0.047}, "left_after_its_purge": {"Si*": 16, "Br*": 2.8, "ScBr3*": 0.83}, "change_in_solids": {"ScSi(s)": 0.074}}, {"dose": "Si3H8", "gases_given_off_less_taken_up": {"H2(g)": 0.89, "Si3H8(g)": -0.22, "ScBr3(g)": 0.21}, "left_after_its_purge": {"Si*": 16, "Br*": 3.4, "ScBr3*": 0.42}, "change_in_solids": {"ScSi(s)": 0.19}}]}, "simulated_window_up_to_400_°C": {"rev-vdW-DF2": "none", "r²SCAN+rVV10": "none", "optB88-vdW": "none", "RPBE": "none", "agreement": "No functional has one.", "rev-vdW-DF2, if every adsorbate crowds every other": "none", "rev-vdW-DF2, if a metal atom can join or leave the film with one halogen, as at a kink": "none"}}